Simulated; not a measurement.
{"formula": "Co5Pt", "space_group": "Amm2", "property": "plasma frequency and Fermi velocity", "method": {"name": "r²SCAN", "program": "The DFT code and BoltzTraP2 26.3.1", "known_error": "In our tests on 28 metals, its plasma frequencies missed the measured ones by 13% in the median and were mostly too high, most of all in the magnets Fe and FeSn, at 1.7 and 2.6 times the measured."}, "notes": ["BoltzTraP2 interpolated the bands from 468 irreducible k-points. The sums over the Fermi surface are at 300 K, without spin–orbit coupling. The plasma frequency is Drude's, unscreened. All electrons are taken to have one mean free path λ, which isn't calculated. Correlations that make electrons heavier are left out.", "These are the figures of the magnetic order that is given, and can change much with that order.", "The remaining notes are on the crystal's structure and ground state.", "r²SCAN puts the magnetic metals Cr, Fe and Co too low in energy beside many of their compounds, so one that has been made can seem unstable, most of all where that element is among its competing phases.", "r²SCAN can give a metal moments that are too large, or that the real one lacks, and can choose the wrong order."], "caution": "The crystal's structure or ground state is in some doubt; see the notes after the results.", "values": {"plasma_frequency_eV": 5.83, "rms_fermi_velocity_1e5_m_per_s": 4.36, "resistivity_times_mean_free_path_1e-16_ohm_m2": 8.56, "lowest_plasma_frequency_eV": 5.51, "highest_plasma_frequency_eV": 6.26, "resistivity_times_mean_free_path_along_best_axis_1e-16_ohm_m2": 7.0, "resistivity_times_mean_free_path_along_worst_axis_1e-16_ohm_m2": 11.9, "spin_polarisation_of_current_percent": 60}, "structure": {"cell": {"a": 4.083, "b": 2.604, "c": 13.111}, "sites": [["Co", "2a", 0, 0, 0], ["Co", "2a", 0, 0, 0.3186], ["Co", "2a", 0, 0, 0.6589], ["Co", "2b", 0.5, 0, 0.2066], ["Co", "2b", 0.5, 0, 0.5507], ["Pt", "2b", 0.5, 0, 0.8791]], "relaxed_in": "r²SCAN", "starting_structure": "a calculated one from the Alexandria database"}, "ground_state": {"method": "r²SCAN", "program": "dft", "energy_above_hull_meV_per_atom": 66, "magnetic_order": "ferromagnetic"}, "notes_on_the_results": {"notes": ["The plasma frequency is 6.26 eV along b, 5.69 along a and 5.51 along c, with a root mean square of 5.83.", "The resistivity times λ is 7.00 × 10⁻¹⁶ Ω m² along b, 8.10 along a and 11.9 along c, with a harmonic mean of 8.56.", "The mean plasma frequency is 5.22 eV for the majority spin and 2.59 eV for the minority spin, which add in squares. In these sums the two spins have 0.13 and 0.66 states per eV and atom, with root-mean-square velocities of 9.48 and 2.13 × 10⁵ m/s. With one relaxation time, the current's spin polarisation is 60%, in favour of the majority spin.", "The remaining notes are on the crystal's structure and ground state.", "Another structure of this formula, one from Alexandria in space group P-62m, lies 20 meV per atom below the crystal."]}, "run_times": {"this_property": ["r²SCAN single point with band energies, 3 runs (6 atoms, 1,260 k-points, spin-polarised): from 25 s (bands at 190 k-points) to 33 s (bands at 468 k-points) on 16 vCPUs (AMD EPYC), summing to 87 s.", "BoltzTraP2, band interpolation and Boltzmann transport, 2 runs (6 atoms): 40 s (15 bands, 190 irreducible k-points) and 49 s (16 bands, 468 irreducible k-points) on 4 vCPUs (Intel Xeon).", "Together these used 29 vCPU-minutes."]}}